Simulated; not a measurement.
{"formula": "TlPbBiCl6", "space_group": "P-31c", "property": "Bader charges", "method": {"name": "r²SCAN+rVV10, with Bader's analysis of the density", "program": "our DFT code", "known_error": "In our tests on over 100 crystals, our DFT code's and VASP's mean charges of an element differed by 0.01 e in the median, and by about 0.3 e at most, in perchlorates, where our DFT code's match a calculation with all the electrons."}, "notes": ["A Bader charge is not an oxidation state: in a salt it's usually smaller, and in an alloy it also counts how the atoms share the space.", "Our own script averages the atoms' charges, and gives any maximum of the density on a bond between two like atoms of a non-metal or metalloid to those atoms.", "The values leave out spin–orbit coupling.", "The remaining notes are on the crystal's structure and ground state.", "Without spin–orbit coupling, the gap in r²SCAN+rVV10 of a compound of Pb, Bi or Po can be far wider than the real one, as it is in PbTe and Bi₂Te₃.", "With spin–orbit coupling a gap in r²SCAN+rVV10 is usually too narrow, so it needn't be nearer the real one than the gap without."], "values": {"mean_charges_e": {"Tl": 0.79, "Pb": 1.34, "Bi": 1.76, "Cl": -0.65}, "mean_basin_volumes_Å3": {"Tl": 33.0, "Pb": 24.6, "Bi": 20.4, "Cl": 35.3}}, "structure": {"cell": {"a": 7.323, "c": 12.894}, "sites": [["Tl", "2b", 0, 0, 0], ["Pb", "2c", "1/3", "2/3", 0.25], ["Bi", "2d", "2/3", "1/3", 0.25], ["Cl", "12i", 0.018, 0.3763, 0.6281]], "relaxed_in": "r²SCAN+rVV10", "starting_structure": "a calculated one from the Alexandria database"}, "ground_state": {"method": "r²SCAN+rVV10", "program": "our DFT code", "energy_above_hull_meV_per_atom": 60, "magnetic_order": "none"}, "notes_on_the_results": {"notes": ["The basins leave out 3% of the cell, where the density is under 0.001 electrons per bohr³."]}, "run_times": {"this_property": ["Our DFT code, r²SCAN+rVV10 single point with Bader charges (18 atoms, 75 k-points): 9 s on 16 vCPUs (AMD EPYC)."]}}